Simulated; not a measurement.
{"series": "Al(C2H5)3* + RuCl4* → Al(C2H5)3Cl* + RuCl3*, on the clean faces of conductors", "what_changes": "the face", "about": "These values are gathered from the members' own records, and the series may have further members that aren't given here. A pair of members is compared in the methods that have both. The methods disagree on it if two put it in opposite orders, each by more than any stated margin, and it's otherwise too close to tell if one is within that margin. Signs are counted likewise. A percentage is null where the mean size is within the margin. Agreement between methods doesn't show that they're right.", "quantities": [{"quantity": "the reaction's energy, in eV", "methods_and_checks": ["Plane-wave PAW DFT. rev-vdW-DF2 made the structures and vibrations, from starts that learned potentials proposed, and r²SCAN+rVV10, optB88-vdW and RPBE are single points on those structures. optB88-vdW is close kin to rev-vdW-DF2, so their agreement shows little, and RPBE has no dispersion, so it binds large fragments too weakly. A star marks what is adsorbed. Each fragment is alone in its cell on a clean face, where a film that grows is crowded and rough. Energies are electronic, with no zero-point energy unless they say so. Against 9 binding energies of H, O and small molecules on Ru, Rh and Ir, derived from measurements, the mean absolute error was 0.33 eV (29% of the mean size) in rev-vdW-DF2, 0.49 (43%) in r²SCAN+rVV10, 0.33 (29%) in optB88-vdW and 0.29 (25%) in RPBE. In rev-vdW-DF2, all of them were too strong. RPBE's error is mostly that of NH₃ and two alkanes, which it binds too weakly or not at all. In rev-vdW-DF2, 7 differences between them of over 0.2 eV (0.61 on average) were 25% off, and 100% had the right sign. So rev-vdW-DF2 missed our pass mark (0.2 eV and 25%, with differences under 50% off and 85% right in sign). Trends between faces are barely tested. No measured case had a halogen, a precursor or a large ligand, or was on Mo or a compound. In all 26 whole reactions that were checked against tabulated enthalpies (of metal halides, carbonyls and RuO₄), all four methods put the way from the gaseous precursor to the film too far uphill, by a mean 1.6 to 1.9 eV a molecule (47% to 57% of the mean size). Their spread doesn't show this error, and how it's shared among the steps is unknown."], "members": [{"member": "RuAl(100)", "note": "Al(C2H5)3Cl* has a pose 0.18 eV lower in rev-vdW-DF2 that counts as broken, though its Al–C distance is only 2.81 Å, so its energy depends on where a bond is taken to end. RuCl3* is 0.34 eV higher in rev-vdW-DF2 in the lowest pose found with no bond past the usual limit.", "rev-vdW-DF2": 0.11, "r²SCAN+rVV10": 0.42, "optB88-vdW": -0.06, "RPBE": -0.41}, {"member": "RuAl(110)", "note": "Al(C2H5)3Cl* is 0.15 eV higher in rev-vdW-DF2 in the lowest pose found with no bond past the usual limit.", "rev-vdW-DF2": 1.17, "r²SCAN+rVV10": 1.34, "optB88-vdW": 1.22, "RPBE": 1.02}]}, {"quantity": "the barrier, as the rise from the reactants to the highest of them, the top and the products, in eV"}]}